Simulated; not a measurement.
{"formula": "C2H8Cl3CuN", "space_group": "C2/c", "property": "band gap", "method": {"name": "HSE06, without phonons or spin–orbit coupling", "program": "dft", "known_error": "In our tests on 44 magnetic insulators of 3d metals, HSE06 missed the measured gap, mostly an edge of absorption, by 0.7 eV on average, and was usually too wide."}, "notes": ["Whether the gap is direct is judged in the zone of the magnetic cell, which is twice as large as the crystal's primitive cell and folds its bands.", "Excitations within a partly filled d shell can absorb light far below this gap.", "The remaining notes are on the crystal's structure and ground state.", "r²SCAN binds monovalent Cu in halides too weakly against divalent Cu and the metal, by 0.3 to 0.5 eV for each Cu atom in our tests against measurement. So it makes the real CuCl, CuBr and CuI unstable, and halides with less Cu too stable.", "r²SCAN+rVV10 can choose the wrong magnetic order, or give one to a crystal that really has none."], "values": {"band_gap_eV": 2.88, "gap_type": "direct", "least_direct_gap_eV": 2.88, "sizes_of_the_largest_moments_within_atomic_spheres_μB": {"Cu": 0.66, "Cl": 0.13}}, "structure": {"cell": {"a": 17.649, "b": 8.186, "c": 11.769, "beta": 125.47}, "sites": [["N", "8f", 0.1406, 0.0265, 0.2639], ["H", "8f", 0.0829, 0.0232, 0.1619], ["H", "8f", 0.0981, 0.1733, 0.8271], ["H", "8f", 0.1239, 0.1043, 0.3154], ["H", "8f", 0.1634, 0.2244, 0.7608], ["H", "8f", 0.1999, 0.2088, 0.2148], ["H", "8f", 0.2221, 0.3887, 0.6206], ["H", "8f", 0.2204, 0.1346, 0.9309], ["H", "8f", 0.2404, 0.007, 0.2208], ["Cu", "8f", 0.0347, 0.3803, 0.4208], ["C", "8f", 0.1569, 0.1389, 0.8253], ["C", "8f", 0.221, 0.0931, 0.2703], ["Cl", "8f", 0.0477, 0.3495, 0.9835], ["Cl", "8f", 0.075, 0.113, 0.4604], ["Cl", "8f", 0.1195, 0.4196, 0.3328]], "relaxed_in": "r²SCAN+rVV10", "starting_structure": "a calculated one from the Materials Project"}, "ground_state": {"method": "r²SCAN+rVV10", "program": "dft", "energy_above_hull_meV_per_atom": 62, "band_gap_eV": 1.2, "magnetic_order": "antiferromagnetic"}, "run_times": {"this_property": ["HSE06 single point with band energies (120 atoms, 4 k-points, bands at 2 k-points, spin-polarised): 2.0 min on 32 vCPUs (AMD EPYC)."]}}